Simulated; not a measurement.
{"formula": "Na2MnFe2(PO4)3", "space_group": "C2/c", "property": "electronic permittivity and Born charges", "method": {"name": "HSE06 perturbation theory, with the ions held, on the structure from r²SCAN+U (U = 1.7 eV on Mn and 2.5 eV on Fe), in its magnetic order and averaged over that order's domains", "program": "dft", "known_error": "In our tests of HSE06 on 15 magnetic insulators, beside four in which it gave no value or didn't finish, the electronic permittivity was typically 6% from the measured one, and no crystal's mean error was much over 10%, except in two compounds of Eu, whose values were 20 and 51% too high."}, "notes": ["The indices and the reflectance, at normal incidence, hold well below the gap and above the vibrations, and the polarisability is by Clausius and Mossotti's relation. A single permittivity is a mean over directions, and the single index and the reflectance follow from the mean electronic permittivity. The principal indices are listed lowest first, and the birefringence is their spread.", "Tensors have x along a and y in the plane of a and b, and a Born tensor is that of the atom at its site's listed position, with a row for each direction of the field. An element's sites are numbered in the structure's order.", "The structure's stability wasn't tested in HSE06.", "The remaining notes are on the crystal's structure and ground state.", "In our tests on oxides, the gap in r²SCAN with a U missed measured ones by 0.5 eV on average, and was about as often too wide as too narrow.", "r²SCAN+U can choose the wrong magnetic order, or give one to a crystal that really has none."], "caution": "Some of these results are doubtful; see the notes after them.", "structure": {"cell": {"a": 11.897, "b": 12.506, "c": 6.535, "beta": 114.01}, "sites": [["Na", "4a", 0, 0, 0], ["Na", "4e", 0, 0.4817, 0.25], ["Mn", "4e", 0, 0.7698, 0.25], ["Fe", "8f", 0.221, 0.3374, 0.627], ["P", "4e", 0, 0.2123, 0.25], ["P", "8f", 0.2347, 0.3936, 0.1191], ["O", "8f", 0.0432, 0.2841, 0.4615], ["O", "8f", 0.1011, 0.1373, 0.2478], ["O", "8f", 0.1285, 0.096, 0.8299], ["O", "8f", 0.1636, 0.3359, 0.8921], ["O", "8f", 0.1706, 0.4978, 0.6059], ["O", "8f", 0.2223, 0.326, 0.3085]], "relaxed_in": "r²SCAN+U (U = 1.7 eV on Mn and 2.5 eV on Fe)", "starting_structure": "a calculated one from the Materials Cloud three-dimensional crystals database, as copied in the data set Massive Atomic Diversity"}, "values": {"electronic_permittivity": 4.0, "refractive_index": 2.0, "principal_refractive_indices": [1.737, 2.047, 2.188], "birefringence": 0.451, "reflectance_below_the_gap": 0.111, "electronic_polarisability_Å3_per_formula_unit": 26.5, "electronic_permittivity_tensor": [[3.42, 0, -0.56], [0, 4.79, 0], [-0.56, 0, 3.78]], "born_charges_e": [{"site": "Na1", "mean": 1.22, "tensor": [[0.91, -0.05, -0.09], [0.02, 1.51, 0.28], [0.28, 0.09, 1.24]]}, {"site": "Na2", "mean": 1.33, "tensor": [[1.64, 0, 0.31], [0, 1.55, 0], [-0.38, 0, 0.81]]}, {"site": "Mn", "mean": 2.41, "tensor": [[3.2, 0, -0.07], [0, 1.47, 0], [-0.34, 0, 2.57]]}, {"site": "Fe", "mean": 2.76, "tensor": [[2.92, 0.71, 0.16], [0.15, 2.63, -0.43], [0.25, -0.54, 2.72]]}, {"site": "P1", "mean": 1.61, "tensor": [[2.87, 0, 1.4], [0, -0.63, 0], [2.02, 0, 2.59]]}, {"site": "P2", "mean": 4.67, "tensor": [[2.78, 0.77, -0.88], [-0.87, 6.3, 1.1], [0.54, -0.84, 4.94]]}, {"site": "O1", "mean": -1.29, "tensor": [[-2.05, -0.65, -0.78], [0.6, -0.14, 0.63], [0.24, -0.14, -1.68]]}, {"site": "O2", "mean": -1.2, "tensor": [[-1.59, 0.3, -0.22], [-1.19, -0.58, -0.53], [-1.87, 0.28, -1.44]]}, {"site": "O3", "mean": -1.75, "tensor": [[-2.01, -0.06, -0.09], [0.14, -1.7, -0.18], [-0.64, 0.3, -1.55]]}, {"site": "O4", "mean": -2.48, "tensor": [[-1.91, -0.43, 0.58], [0.66, -2.21, -2.36], [0.6, -0.38, -3.3]]}, {"site": "O5", "mean": -2.72, "tensor": [[-1.4, 0.58, 0.05], [-0.4, -5.48, 0.21], [0.05, -1.16, -1.28]]}, {"site": "O6", "mean": -1.28, "tensor": [[-1.05, -1.34, 0.4], [-1.23, -0.77, 1.72], [0.03, 2.03, -2.02]]}]}, "ground_state": {"method": "r²SCAN+U", "program": "dft", "energy_above_hull_meV_per_atom": 0, "magnetic_order": "antiferromagnetic"}, "notes_on_the_results": {"notes": ["Where the gap without exact exchange is narrow or closed, as it is here, HSE06's electronic permittivity can be far off."]}, "run_times": {"this_property": ["HSE06 single point (80 atoms, 12 k-points, spin-polarised): 12 min on 16 vCPUs (Intel Xeon).", "HSE06 DFPT permittivity and Born charges with their ground state (80 atoms, 12 k-points, further k-points of its own for the field's response, spin-polarised): 2.5 h on 32 vCPUs (Intel Xeon).", "Together these used 83 vCPU-hours."]}}